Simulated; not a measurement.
{"formula": "LaYNiCu", "space_group": "Amm2", "property": "optical response and colour of a metal", "method": {"name": "r²SCAN", "program": "dft", "known_error": "In our tests on 21 metals, its reflectance near 633 nm missed the measured one by 4 percentage points in the median, but by 19 to 28 in copper, TiN and AuAl₂, and in an earlier test by 38 in VN."}, "notes": ["The spectrum is that of independent particles, without local fields or spin–orbit coupling. The free electrons' damping isn't calculated, but taken as 0.1 eV. The transitions between bands are smeared by 0.1 eV, and their lifetimes, which would smooth peaks and dips, are left out.", "A reflectance is a flat surface's at normal incidence, and the colour is that of its mirror reflection in daylight. They and ε are means over polarisations. The film is free-standing and has that mean ε, and the sunlight is AM1.5G. The sphere is far smaller than the wavelength, and a value for a range is a mean over photon energy.", "r²SCAN puts the filled d bands of Cu too high, so any transitions from them begin too low, in a true metal by some tenths of an eV. r²SCAN misplaces the f levels of La, so the transitions from or to them are unreliable.", "The lowest plasmon is taken as the first energy at which ε₁ rises through zero with an ε₂ under 2, or under 5 if that zero is sharp. The strongest peak of energy loss can lie far higher. Over 8 eV ε₁ often grazes zero, so the plasmon can be many eV wide, and another zero could have counted. Its energy hasn't been tested against measurement."], "values": {"unscreened_plasma_energy_of_free_electrons_eV": 3.69, "least_unscreened_plasma_energy_over_polarisations_eV": 3.13, "polarisation_of_plasmon_and_onset": "along a", "lowest_plasmon_eV": 12.17, "interband_onset_eV": null, "reflectance_percent": {"450 nm": 52, "550 nm": 56, "633 nm": 56, "650 nm": 56}, "permittivity_at_633_nm": {"ε1": -3.4, "ε2": 18}, "interband_ε2": {"0.5 eV": 81, "0.75 eV": 57, "1 eV": 34, "1.25 eV": 22, "1.5 eV": 20, "2 eV": 17, "3 eV": 11, "5 eV": 6.2}, "plasmonic_quality_−ε1/ε2_at_633_nm": 0.2, "colour_CIELAB": {"L*": 79, "a*": -1, "b*": 3, "C*": 3}, "sunlight_absorbed_by_an_opaque_piece_percent": 39, "daylight_through_a_10_nm_film_percent": 27, "width_of_hyperbolic_range_eV": 0.0, "absorption_of_a_small_sphere_in_water_um2_per_um3": {"400 to 700 nm": 20, "700 to 1350 nm": 6.2}, "mean_interband_ε2_from_800_to_2500_nm": 40}, "structure": {"cell": {"a": 4.382, "b": 3.813, "c": 10.698}, "sites": [["La", "2a", 0, 0, 0], ["Y", "2b", 0.5, 0, 0.272], ["Ni", "2b", 0.5, 0, 0.5732], ["Cu", "2a", 0, 0, 0.7105]], "relaxed_in": "r²SCAN", "starting_structure": "a calculated one from the Alexandria database"}, "ground_state": {"method": "r²SCAN", "program": "dft", "energy_above_hull_meV_per_atom": 24, "magnetic_order": "none"}, "notes_on_the_results": {"notes": ["The free electrons' plasma energy is 3.69 eV (4.0 along a, 3.8 along b and 3.1 along c). The plasmon is given for light polarised along a, where the crystal conducts best. That polarisation's ε₁ first rises through zero at 3.98 eV, but with an ε₂ of 7.0 that is too damped to count as a plasmon. The lowest zero that is sharp, or has little loss, is the plasmon at 12.17 eV.", "For light polarised along a, the ε₂ of the transitions between bands is already over 1 at 0.3 eV, the lowest energy that is looked at, so no onset is given. A clear window, in which it stays under 1 just above the plasmon, is looked for only where the plasmon lies under 5 eV.", "At 633 nm, depending on the polarisation, it reflects 57% along a, 56% along b and 54% along c, a contrast of 4 points by the unrounded values.", "The absorption of a small sphere of it in water has no strong, clear peak between 0.5 and 5 eV, but rises to 86 μm² per μm³ by 5 eV. The sphere's plasmon needs ε₁ near −3.5 and a small ε₂.", "From 6.74 eV to 7.02 eV, ε₁ is negative for one polarisation and positive for another, and that is the widest of several such stretches. But to count as hyperbolic it has to be larger in size than ε₂ in both, and no such range is 0.05 eV wide. Within that stretch it comes nearest at 6.92 eV, where ε is 0.16 + 4.0i along a, −1.8 + 2.8i along b and −1.2 + 2.3i along c."]}, "run_times": {"this_property": ["r²SCAN single point with independent-particle optics (4 atoms, 672 k-points, 336-point k-mesh for the optics, 79 bands, k·p interpolation between the k-points): 55 s on 4 vCPUs (AMD EPYC)."]}}